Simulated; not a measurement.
{"formula": "CuInO2", "space_group": "R-3m", "property": "the optical frequencies, with the atoms that move in each", "method": {"name": "lattice dynamics at Γ, starting from the crystal as relaxed in vdW-DF3-opt2", "program": "VASP 6.6.1", "run_in": "vdW-DF3-opt2", "as_run": ["VASP calculated the vibrations at Γ from displacements in vdW-DF3-opt2, for the relaxed crystal."], "in_general": "The harmonic frequencies at the zone centre of the primitive cell are calculated in the ground state's own method and magnetic order, for a metal or an insulator. They leave out the longitudinal shift, anharmonicity and the rest of the zone, so they can't show that a crystal is stable. Against 15 or more crystals' measurements, r²SCAN's and HSE06's highest frequency was typically 2 or 3% off, more if soft. Our DFT code gives the force constants, or VASP the forces on displaced atoms, from which our own scripts take them. The scripts impose the crystal's symmetry and the acoustic sum rule, and find the modes."}, "notes": ["VASP calculated the vibrations at Γ from displacements in vdW-DF3-opt2, for the relaxed crystal."], "values": {"lowest_optical_vibration_at_Γ_in_cm⁻¹": 123, "highest_vibration_at_Γ_without_the_longitudinal_shift_in_cm⁻¹": 644}, "structure": {"cell": {"a": 3.323, "c": 17.415}, "sites": [["Cu", "3a", 0, 0, 0], ["In", "3b", 0, 0, 0.5], ["O", "6c", 0, 0, 0.1055]], "relaxed_in": "vdW-DF3-opt2", "starting_structure": "a measured one from the Crystallography Open Database"}, "notes_on_the_results": {"notes": ["Optical vibrations at Γ in cm⁻¹, each with the element that has the largest share of its kinetic energy: 123 (×2, 68% Cu), 264 (48% Cu), 334 (×2, 100% O), 365 (×2, 83% O), 602 (77% O), 644 (100% O). In a polar crystal these are the transverse frequencies.", "Each element's frequency in cm⁻¹, if one of its atoms moved in every primitive cell, all in step, with the other atoms held, as a root mean square over sites and directions: Cu 215, In 167 and O 436. That leaves out the forces between an atom and its own copies, the nearest 3.3 Å away, so an atom that moved alone could be far faster. The root mean square of all the frequencies at Γ, with the three acoustic ones as zero, is 337 cm⁻¹."]}, "run_times": {"this_calculation": ["VASP, vdW-DF3-opt2 forces in one displaced cell for Γ phonons, 4 runs (4 atoms, 864 k-points): 96 s to 1.7 min each on 16 vCPUs, summing to 6.7 min."]}}